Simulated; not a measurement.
{"formula": "Pb3ZrTi2O9", "space_group": "Cm", "property": "surface energy and band edges", "of": {"face": "(3 1 0)", "terminations": ["O (out of 6 O), with 3 O at 1.51 Å beneath it as cut", "5 O (out of 6 O), with Pb3ZrTi2 at 1.13 Å beneath it as cut"]}, "method": {"name": "r²SCAN on a slab", "program": "dft"}, "notes": ["The cut isn't flat, but goes round some atoms.", "The slab's two sides differ, so its energy and stress are their means, and any pair of numbers is in the order of the terminations.", "The slab is bare and stoichiometric. A learned potential (PET-OMat) chose its cut.", "The values leave out spin–orbit coupling.", "The remaining notes are on the crystal's structure and ground state.", "The gap in r²SCAN is typically 20 to 30% too narrow, by our tests."], "caution": "Some of these results are doubtful; see the notes after them.", "values": {"mean_surface_energy_J_per_m2": null, "ionisation_energy_eV": null, "electron_affinity_eV": null}, "structure": {"cell": {"a": 10.276, "b": 5.604, "c": 7.035, "beta": 94.12}, "sites": [["Pb", "2a", 0, 0, 0], ["Pb", "2a", 0.3231, 0, 0.6337], ["Pb", "2a", 0.6577, 0, 0.3081], ["Zr", "2a", 0.6818, 0, 0.8039], ["Ti", "2a", 0.0066, 0, 0.4733], ["Ti", "2a", 0.3522, 0, 0.1323], ["O", "2a", 0.2168, 0, 0.275], ["O", "2a", 0.5385, 0, 0.9697], ["O", "2a", 0.8699, 0, 0.6121], ["O", "4b", 0.1232, 0.2377, 0.6052], ["O", "4b", 0.2997, 0.2449, 0.9496], ["O", "4b", 0.4615, 0.2527, 0.2828]], "relaxed_in": "r²SCAN", "starting_structure": "a calculated one from the Alexandria database", "slab": {"atoms": 90, "thickness_A": 17.5, "surface_cell": {"a": 7.03, "b": 9.85, "gamma": 87.9}}}, "ground_state": {"method": "r²SCAN", "program": "dft", "energy_above_hull_meV_per_atom": 20, "magnetic_order": "none"}, "notes_on_the_results": {"notes": ["As cut, the slab has an electric field inside, from a polar cut or from charge that passes between its sides, and it wasn't relaxed. Another termination of this face needn't have one. Such a field tilts a slab's levels, and makes its energy depend on its thickness. So its figures are unreliable, and none is given as a value.", "The cut breaks 13.0 Pb–O (2.44 to 2.88 Å), 5.8 Ti–O (1.93 to 2.30 Å) and 1.4 Zr–O (2.44 Å) bonds per nm², besides 1.4 Pb–O (2.94 Å) contacts, for the two new faces together."], "on_the_method": {"known_error": "None applies, since it gives no value."}}, "run_times": {"this_property": ["The learned potential PET-OMat, first guess at the structure, which DFT may not use (15 atoms): 15 s on 4 vCPUs (AMD EPYC).", "The learned potential PET-OMat, screening and relaxations of candidate slabs, 6 runs (at most 128 atoms): from 88 s (1 face) to 15 min (13 faces) on 16 vCPUs (AMD EPYC), summing to 36 min.", "r²SCAN single point, 24 runs: from 13 s (30 atoms, 36 k-points) to 11 min (150 atoms, 35 k-points, cell with vacuum) on 16 vCPUs (AMD EPYC), summing to 60 min.", "r²SCAN single point, 5 runs (15 atoms): from 15 s (81 k-points) to 24 s (72 k-points) on 4 vCPUs (AMD EPYC), summing to 1.7 min.", "r²SCAN single point (180 atoms, 30 k-points, cell with vacuum): 9.9 min on 32 vCPUs (AMD EPYC).", "r²SCAN single point with band energies, 2 runs (15 atoms, bands at 1 k-point): 12 s (36 k-points) and 14 s (48 k-points) on 4 vCPUs (AMD EPYC).", "HSE06 single point with band energies (15 atoms, 48 k-points, bands at 4 k-points): 38 s on 16 vCPUs (AMD EPYC).", "Together these used 31 vCPU-hours.", "These runs were for 9 cuts of its faces together."]}}